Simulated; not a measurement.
{"formula": "NpSe3", "space_group": "P2_1/m", "property": "one free layer's structure and bands, and the energy to peel it off the crystal", "method": {"name": "r²SCAN+rVV10", "program": "dft", "known_error": "Layers with moments or a Hubbard U are all but untested against measurement, and in our tests of r²SCAN+rVV10 on others its exfoliation energies lay within the wide scatter of measurements for three crystals and 35% under the one measurement for a fourth, and of gapless layers only graphene has been compared, whose work function it put 0.3 eV too low."}, "notes": ["The layer's values leave out spin–orbit coupling.", "The free layer keeps the order of spins that it has within the crystal, though the crystal as a whole is antiferromagnetic, and no other was tried.", "r²SCAN can give a metal moments that the real one lacks, so the layer's may be false, and so may the bands that it has with them.", "With f moments and little or no gap, the free layer can settle with other f orbitals filled than the crystal has, which isn't checked directly, and which probably made an exfoliation energy about 75% too large in one test.", "The shortest contact between the crystal's layers is Se–Se.", "The layer was relaxed with about 14 Å of vacuum between its images, keeping its symmetry, and wasn't tested for distortions or unstable vibrations. Its cell is converged to about 0.3% by its stress, with any steps made between relaxations in fixed cells.", "The space group and the ground state are the bulk crystal's, as are the sizes of the errors in the later notes, though their warnings about the method hold for the layer too.", "The remaining notes are on the crystal's structure and ground state.", "A partly filled 5f shell has several states in r²SCAN, and a calculation can end in one that is up to 0.1 eV per atom above the lowest, with another gap and another ranking of the magnetic orders.", "The ground state's moments on neptunium are the spins alone, without the orbital moments that spin–orbit coupling brings. The real moments on neptunium, and their order, may be quite different, or they may vanish.", "r²SCAN puts the filled 5f levels of neptunium too high and the empty ones too low, which can close a gap.", "r²SCAN+rVV10 can give a metal moments that are too large, or that the real one lacks, and can choose the wrong order."], "caution": "Some of these results are doubtful; see the notes after them.", "structure": {"free_layer": {"layer_group_in_its_standard_setting": "pmmn", "cell": {"a": 4.096, "b": 5.648, "gamma": 90.0}, "columns": ["element", "x", "y", "height_Å", "moment_within_its_sphere_μB"], "atoms": [["Np", 0.75, 0.25, -1.439, 3.07], ["Np", 0.25, 0.75, 1.439, 3.07], ["Se", 0.25, 0.0429, -3.137, -0.05], ["Se", 0.25, 0.4571, -3.137, -0.05], ["Se", 0.75, 0.75, -0.593, -0.09], ["Se", 0.25, 0.25, 0.593, -0.09], ["Se", 0.75, 0.5429, 3.137, -0.05], ["Se", 0.75, 0.9571, 3.137, -0.05]], "relaxed_in": "r²SCAN+rVV10"}, "bulk_crystal": {"cell": {"a": 5.638, "b": 4.106, "c": 9.44, "beta": 97.5}, "sites": [["Np", "2e", 0.2172, 0.25, 0.3465], ["Se", "2e", 0.0367, 0.25, 0.8285], ["Se", "2e", 0.6248, 0.25, 0.8401], ["Se", "2e", 0.7352, 0.25, 0.4367]], "relaxed_in": "r²SCAN+rVV10", "starting_structure": "a calculated one from the Materials Project"}}, "values": {"exfoliation_energy_meV_per_Å2": 18.6, "exfoliation_energy_meV_per_atom": 54, "layer_band_gap_eV": 0.0, "layer_states_at_fermi_level_per_eV_per_atom": null, "layer_band_overlap_eV": 0.09, "layer_gap_of_one_spin_eV": 1.74, "layer_work_function_eV": 5.39, "layer_magnetic_order": "ferromagnetic", "layer_net_moment_μB_per_formula_unit": 3.0, "layer_thickness_between_outermost_nuclei_Å": 6.27, "layer_strain_when_freed_percent": {"least": -0.3, "greatest": 0.2}, "layer_spacing_in_the_crystal_Å": 9.36, "shortest_contact_between_layers_Å": 3.9}, "ground_state": {"method": "r²SCAN+rVV10", "program": "dft", "energy_above_hull_meV_per_atom": 14, "magnetic_order": "antiferromagnetic", "kind_of_order_is_decided_in_this_method": false}, "notes_on_the_results": {"notes": ["No value is given for the layer's states at the Fermi level, since the states vary too steeply with energy there for an average to describe them.", "The layer's bands overlap only slightly, and the method makes gaps too narrow, so the real layer may have one.", "The layer is a half-metal, whose Fermi level lies in the gap of one spin.", "The remaining notes are on the crystal's structure and ground state.", "The magnetic order is undecided, since the lowest states are too close to rank with confidence.", "The ground state's bands, in r²SCAN+rVV10, touch or overlap only slightly, and that functional can close a real gap."]}, "run_times": {"this_property": ["r²SCAN+rVV10 single point, 8 runs (spin-polarised): from 54 s (8 atoms, 140 k-points, cell with vacuum) to 79 min (16 atoms, 560 k-points) on 16 vCPUs, summing to 2.4 h.", "r²SCAN+rVV10 relaxation in a fixed cell, 4 runs (8 atoms, 140 k-points, spin-polarised, cell with vacuum): from 91 s (3 steps) to 5.2 min (6 steps) on 16 vCPUs (AMD EPYC), summing to 11 min.", "r²SCAN+rVV10 single point with band energies, 5 runs (8 atoms, 140 k-points, spin-polarised, cell with vacuum): from 43 s (bands at 13 k-points) to 74 s (bands at 120 k-points) on 16 vCPUs (AMD EPYC), summing to 4.5 min.", "Together these used 43 vCPU-hours."]}}